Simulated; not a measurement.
{"title": "On CdF₂(111), one Cd atom takes 2 acac in exchange for the surface's halide", "sort": "ligand exchange", "process": "A model of a step in thermal atomic layer etching. Materials and reagents are varied systematically, so this pair needn't be a known or workable etch.", "surface": "CdF₂(111). The reacting atom is one of the top Cd atoms, chosen for its low coordination. It starts with 7 F as neighbours, of which no F is terminal.", "notation": "Each energy is that of its equation's right side less the left, so it's negative where energy is released. What isn't in square brackets is a gas. acac is acetylacetonate.", "series": [{"series": "On fluorides and fluorinated surfaces, a metal atom takes 2 acac in exchange for the surface's halide", "what_changes": "the surface", "here": "CdF₂(111)"}, {"series": "On the (111) face of a fluorite difluoride, a metal atom takes 2 acac in exchange for the surface's halide", "what_changes": "the compound", "here": "CdF₂"}, {"series": "On CdF₂(111), one Cd atom takes 2 of an anionic ligand in exchange for the surface's halide", "what_changes": "the ligand", "here": "acac"}, {"series": "On CdF₂(111), one Cd atom takes one acac after another", "what_changes": "their number", "here": 2}, {"series": "On fluorides and fluorinated surfaces, a metal atom takes as many acac as its valence", "what_changes": "the surface", "here": "CdF₂(111)"}], "method": {"slab": "The slab was cut from the crystal, at r²SCAN+rVV10's lattice, as a stoichiometric and nonpolar one whose ending the learned potential PET-MAD chose. Both its sides were relaxed in r²SCAN+rVV10 before its lowest atoms were held. For this record DFT relaxed all but the 24 held atoms of the slab's 108 (Cd₃₆F₇₂), in a periodic cell of 13.14 by 13.14 Å at 60° (1.50 nm²) that is 27.5 Å high.", "dft": "Plane-wave PAW DFT in our DFT code, with a cutoff of 570 eV (around which the plane waves fade out), the Γ point alone, Gaussian smearing of 0.02 eV and a dipole correction. Each gas is one molecule in a box, at the same cutoff. Structures were converged on r²SCAN+rVV10's own forces, to 0.03 eV/Å unless a doubt says otherwise, by our optimiser, in which a learned potential only chooses the next point. Each energy is then a single point with a search for lower electronic states, magnetic ones included. The values in HSE06-D3(BJ), rev-vdW-DF2, RPBE and ωB97M-V are such single points on r²SCAN+rVV10's structures, and not those methods' own minima or saddles. RPBE has no dispersion term, so can put a state that dispersion binds, as it does a large adsorbed molecule, far too high.", "search": "Each changed surface was searched with the potential PET-MAD-S 1.6, learned from r²SCAN without spin, with D3(BJ) added, in 144 to 480 relaxations from random starts, short hot dynamics, ligands placed anew and hops of anions. Only forms in which every ligand is whole and bonded to the reacting atom, and no other metal atom has moved by over 1.6 Å, were counted. Those counts include a deeper search, from new starts and with more moves of anions, for the surface with 2 acac on its Cd atom and 2 F fewer and the surface without its Cd atom and 2 F. The vacancy was also searched without the limit on moves, which gained 0.1 eV at most. Molecules' shapes and spins were searched with the learned potential OrbMol-v2. DFT relaxed the lowest one or few of each, and its own lowest is given. A lower form may exist.", "crystal": "The bulk crystal is CdF₂ in the space group Fm-3m, relaxed in r²SCAN+rVV10, with a 7×7×7 mesh of k-points."}, "known_errors": ["This sort missed our check against the temperatures at which chlorosilanes and TiCl₄ begin to etch fluoride powders, which tests only an order. Over 17 cases, the energy of an atom's whole removal from one flat face in r²SCAN+rVV10 put 28 of 38 like pairs (74%) in the measured order, where the mark was 75% and chance gives 50%. Those cases rest on seven slabs, and no other ligand or sort of surface was tested.", "A search with twice the effort and another seed led DFT to a form of one of the changed surfaces over 0.1 eV lower in 11 of 46 repeated cases (by up to 1.33 eV). Those repeats were made without any deeper search. On halides, slabs with 1.5 to 2.1 times the atoms changed 12 cases' energies by 0.076 eV on average (2.1% of their mean size), and by at most 0.22. VASP, on the same structures and where it found the same total moments, changed 26 cases' energies by 0.035 eV on average (1.3% of their mean size), and by at most 0.18. A finer k-mesh changed 24 cases' energies by 0.007 eV on average (0.2% of their mean size), and by at most 0.08.", "With two or more ligands on the atom, one search alone can miss a far lower form. ", "Molecules and crystals passed our check of the changes between like cases, against measured or tabulated enthalpies, which include the vibrations that these energies lack. r²SCAN+rVV10's mean errors, with their shares of the enthalpies' mean size, were 0.17 eV (5%) for 19 sublimations of halides, 0.10 eV (9%) for 13 gaseous dimers and adducts, 0.31 eV (33%) for 9 gas reactions that each exchange two to four F for Cl (half of it from InF₃ alone) and 0.33 eV (35%) for 4 reactions that form gaseous acetylacetonates. In the first two groups its values mostly lie above the enthalpies. On r²SCAN+rVV10's structures the four shares were 4, 8, 50 and 52% in HSE06-D3(BJ); 11, 10, 39 and 46% in rev-vdW-DF2; 43, 42, 41 and 53% in RPBE; 4, 5, 35 and 24% in ωB97M-V.", "Energies are electronic ones, extrapolated to no smearing, with no zero-point, thermal or entropy terms and no spin–orbit coupling. They hold for this slab and coverage, and the slab's size wasn't varied for this case.", "These are differences between minima. No barrier was calculated, nor any decomposition of the ligands, and each gas is the one written molecule, though some would condense or form larger ones."], "values": [{"quantity": "energy to take up the last ligand from its acid", "definition": "[the surface with 1 acac on its Cd atom and 1 F fewer] + Hacac → [the surface with 2 acac on its Cd atom and 2 F fewer] + HF", "eV": {"r²SCAN+rVV10": 0.1, "HSE06-D3(BJ)": 0.06, "rev-vdW-DF2": 0.21, "RPBE": 1.02, "ωB97M-V": 0.04}, "agreement": "The 4 methods with dispersion agree on the sign, and span 0.17 eV. RPBE, without dispersion, has the same sign as r²SCAN+rVV10."}, {"quantity": "energy for the atom to leave with its ligands", "definition": "[the surface with 2 acac on its Cd atom and 2 F fewer] → [the surface without its Cd atom and 2 F] + Cd(acac)₂", "eV": {"r²SCAN+rVV10": 3.9, "HSE06-D3(BJ)": 3.4, "rev-vdW-DF2": 2.85, "RPBE": -0.12, "ωB97M-V": 3.81}, "agreement": "The 4 methods with dispersion agree on the sign, and span 1.05 eV, or 27% of r²SCAN+rVV10's value. RPBE, without dispersion, has the opposite sign to r²SCAN+rVV10."}, {"quantity": "energy for the atom to leave as its plain halide", "definition": "[the starting surface] → [the surface without its Cd atom and 2 F] + CdF₂", "eV": {"r²SCAN+rVV10": 4.79, "HSE06-D3(BJ)": 4.23, "rev-vdW-DF2": 3.79, "RPBE": 2.42, "ωB97M-V": 4.73}, "agreement": "The 4 methods with dispersion agree on the sign, and span 1.00 eV, or 21% of r²SCAN+rVV10's value. RPBE, without dispersion, has the same sign as r²SCAN+rVV10."}, {"quantity": "energy of the whole removal from this site", "definition": "[the starting surface] + 2 Hacac → [the surface without its Cd atom and 2 F] + Cd(acac)₂ + 2 HF", "eV": {"r²SCAN+rVV10": 3.96, "HSE06-D3(BJ)": 3.37, "rev-vdW-DF2": 3.24, "RPBE": 2.09, "ωB97M-V": 3.77}, "agreement": "The 4 methods with dispersion agree on the sign, and span 0.72 eV, or 18% of r²SCAN+rVV10's value. RPBE, without dispersion, has the same sign as r²SCAN+rVV10."}, {"quantity": "energy of the whole removal from the bulk crystal", "definition": "[one Cd atom's share of the bulk crystal] + 2 Hacac → Cd(acac)₂ + 2 HF", "eV": {"r²SCAN+rVV10": 2.49, "HSE06-D3(BJ)": 2.11, "rev-vdW-DF2": 1.99, "RPBE": 1.18, "ωB97M-V": 2.26}, "agreement": "The 4 methods with dispersion agree on the sign, and span 0.50 eV, or 20% of r²SCAN+rVV10's value. RPBE, without dispersion, has the same sign as r²SCAN+rVV10."}, {"quantity": "energy to take up the last ligand from another reagent", "definition": "[the surface with 1 acac on its Cd atom and 1 F fewer] + Sn(acac)₂ → [the surface with 2 acac on its Cd atom and 2 F fewer] + SnF(acac)", "eV": {"r²SCAN+rVV10": -0.13, "HSE06-D3(BJ)": -0.17, "rev-vdW-DF2": -0.05, "RPBE": 0.45, "ωB97M-V": -0.11}, "agreement": "The 4 methods with dispersion agree on the sign, and span 0.12 eV, or 92% of r²SCAN+rVV10's value. RPBE, without dispersion, has the opposite sign to r²SCAN+rVV10."}, {"quantity": "energy of the whole removal from this site by that reagent", "definition": "[the starting surface] + 2 Sn(acac)₂ → [the surface without its Cd atom and 2 F] + Cd(acac)₂ + 2 SnF(acac)", "eV": {"r²SCAN+rVV10": 3.51, "HSE06-D3(BJ)": 2.92, "rev-vdW-DF2": 2.72, "RPBE": 0.96, "ωB97M-V": 3.48}, "agreement": "The 4 methods with dispersion agree on the sign, and span 0.79 eV, or 23% of r²SCAN+rVV10's value. RPBE, without dispersion, has the same sign as r²SCAN+rVV10."}], "states": {"about": "All of these are r²SCAN+rVV10's, unless a key names another method. An atom's number is its place in the cell, and a bonded neighbour is any atom within about 1.3 times the sum of the covalent radii. A slab's gap and edges are those of the whole thin slab at its k-points, surface states and underside included, so they aren't the material's own. Where a molecule has no bound empty level, its LUMO is a state of its box. The dipole is the whole cell's, and is positive where its positive end is on top. Numbers differ from state to state. Positions are those of the reacting atom, its ligands and their bonded neighbours, or of the atoms around a vacancy, with the vacuum along +z.", "each": [{"state": "the starting surface", "formula": "Cd₃₆F₇₂", "bonded_neighbours_Å": {"Cd30": "F82 2.32, F85 2.32, F83 2.33, F94 2.33, F49 2.33, F80 2.33, F92 2.33"}, "bonds_that_tie_it_to_the_surface_Å": {"Cd30": [2.32, 2.32, 2.33, 2.33, 2.33, 2.33, 2.33]}, "bader_charges_e": {"Cd30": 1.53}, "gap_eV": {"r²SCAN+rVV10": 3.99, "HSE06-D3(BJ)": 5.39}, "band_edges_from_the_vacuum_eV": {"r²SCAN+rVV10": {"highest_filled": -8.62, "lowest_empty": -4.63}, "HSE06-D3(BJ)": {"highest_filled": -9.58, "lowest_empty": -4.19}}, "dipole_e_Å": 0.01, "positions_Å": "Cd30 3.29 5.69 13.00; F49 1.09 5.69 12.21; F80 3.29 5.69 10.67; F82 4.38 3.79 12.22; F83 4.38 7.59 12.22; F85 2.19 7.59 13.78; F92 2.18 3.79 13.78; F94 5.47 5.69 13.78"}, {"state": "the surface with 1 acac on its Cd atom and 1 F fewer", "formula": "Cd₃₆C₅H₇O₂F₇₁", "other_starts_relaxed_by_dft_lie_higher_by_eV": [0.14, 0.14, 0.14], "bonded_neighbours_Å": {"Cd30": "O114 2.18, F82 2.26, F91 2.32, F93 2.32, F80 2.33, F49 2.35, F84 2.37"}, "bonds_that_tie_it_to_the_surface_Å": {"Cd30": [2.26, 2.32, 2.32, 2.33, 2.35, 2.37]}, "ligands'_bonds_to_metal_atoms_Å": ["acac: O108–Cd33 2.18, C111–Cd23 2.40, O114–Cd30 2.18"], "rise_from_its_starting_place_Å": 0.05, "bader_charges_e": {"Cd30": 1.52, "O108": -1.23, "O114": -1.23, "sum over the ligands": -0.57}, "gap_eV": {"r²SCAN+rVV10": 1.78, "HSE06-D3(BJ)": 3.07}, "dipole_e_Å": 0.31}, {"state": "the surface with 2 acac on its Cd atom and 2 F fewer", "formula": "Cd₃₆C₁₀H₁₄O₄F₇₀", "other_starts_relaxed_by_dft_lie_higher_by_eV": [0.02, 0.16, 0.16], "bonded_neighbours_Å": {"Cd30": "O113 2.20, O127 2.49, F82 2.25, F91 2.27, F80 2.32, F49 2.33, F84 2.37"}, "bonds_that_tie_it_to_the_surface_Å": {"Cd30": [2.25, 2.27, 2.32, 2.33, 2.37]}, "ligands'_bonds_to_metal_atoms_Å": ["acac: O107–Cd33 2.20, C110–Cd23 2.40, O113–Cd30 2.20", "acac: O121–Cd35 2.18, O127–Cd30 2.49, O127–Cd31 2.32"], "rise_from_its_starting_place_Å": 0.05, "bader_charges_e": {"Cd30": 1.5, "O107": -1.23, "O113": -1.24, "O121": -1.21, "O127": -1.23, "sum over the ligands": -1.24}, "gap_eV": {"r²SCAN+rVV10": 1.84, "HSE06-D3(BJ)": 2.72}, "band_edges_from_the_vacuum_eV": {"r²SCAN+rVV10": {"highest_filled": -5.66, "lowest_empty": -3.82}, "HSE06-D3(BJ)": {"highest_filled": -6.1, "lowest_empty": -3.39}}, "dipole_e_Å": 0.63, "positions_Å": "Cd23 -0.12 3.80 13.12; Cd30 3.36 5.85 13.05; Cd31 6.60 7.65 12.99; Cd33 3.38 1.73 13.03; Cd35 6.58 3.75 13.16; F49 1.15 5.60 12.37; F80 3.30 5.71 10.73; F82 4.43 7.65 12.21; F84 2.16 7.78 13.72; F91 4.30 3.87 12.47; O107 2.66 2.48 14.97; C108 1.49 2.58 15.40; C109 0.86 1.40 16.09; C110 0.73 3.81 15.36; C111 1.42 5.07 15.42; C112 0.73 6.21 16.12; O113 2.59 5.24 15.01; H114 -0.22 1.38 15.92; H115 1.02 1.52 17.17; H116 1.34 0.48 15.77; H117 -0.22 3.78 15.87; H118 -0.35 6.16 16.00; H119 1.12 7.16 15.76; H120 0.96 6.13 17.19; O121 6.66 3.47 15.32; C122 6.19 3.96 16.36; C123 6.26 3.10 17.60; C124 5.59 5.25 16.49; C125 5.34 6.17 15.50; C126 4.74 7.49 15.89; O127 5.55 5.98 14.22; H128 7.27 2.70 17.70; H129 5.60 2.24 17.44; H130 5.97 3.62 18.51; H131 5.30 5.54 17.49; H132 5.39 8.31 15.57; H133 4.57 7.56 16.96; H134 3.79 7.63 15.37"}, {"state": "Hacac", "formula": "C₅H₈O₂", "bonded_neighbours_Å": {"H1": "O8 1.03"}, "bader_charges_e": {"H1": 0.65, "O8": -1.2}}, {"state": "HF", "formula": "HF", "bonded_neighbours_Å": {"H1": "F2 0.92"}, "bader_charges_e": {"H1": 0.72, "F2": -0.72}}, {"state": "the surface without its Cd atom and 2 F", "formula": "Cd₃₅F₇₀", "other_starts_relaxed_by_dft_lie_higher_by_eV": [0.18, 0.27], "bonded_neighbours_Å": {"F79": "Cd29 2.22, Cd6 2.25, Cd28 2.25", "F82": "Cd30 2.22, Cd7 2.22, Cd29 2.38", "F48": "Cd24 2.19, Cd23 2.25, Cd6 2.33", "F81": "Cd34 2.19, Cd32 2.25, Cd28 2.33", "F90": "Cd32 2.18, Cd23 2.18", "Cd23": "F90 2.18, F48 2.25, F88 2.33, F73 2.34, F49 2.37, F78 2.39", "Cd32": "F90 2.18, F81 2.25, F93 2.33, F83 2.34, F80 2.37, F78 2.39", "Cd7": "F82 2.22, F44 2.24, F71 2.24, F86 2.27, F45 2.28, F91 2.31"}, "gap_eV": {"r²SCAN+rVV10": 3.49, "HSE06-D3(BJ)": 4.94}, "dipole_e_Å": 0.08, "positions_Å": "Cd7 3.45 9.62 12.95; Cd23 0.04 3.79 13.03; Cd32 3.27 1.93 13.03; F48 0.89 5.75 12.31; F79 3.29 5.69 10.60; F81 4.53 3.65 12.31; F82 4.47 7.74 12.34; F90 1.91 3.31 14.03"}, {"state": "Cd(acac)₂", "formula": "CdC₁₀H₁₄O₄", "bonded_neighbours_Å": {"Cd1": "O8 2.15, O22 2.15, O16 2.15, O2 2.15"}, "bader_charges_e": {"Cd1": 1.37, "O2": -1.22, "O8": -1.22, "O16": -1.22, "O22": -1.22}, "homo_lumo_gap_eV": {"r²SCAN+rVV10": 3.79, "HSE06-D3(BJ)": 4.64}, "positions_Å": "Cd1 10.41 9.18 10.90; O2 10.62 9.79 8.85; C3 11.59 9.49 8.10; C4 11.51 10.03 6.70; C5 12.71 8.71 8.44; C6 13.00 8.11 9.68; C7 14.27 7.31 9.81; O8 12.29 8.15 10.73; H9 10.58 9.68 6.24; H10 11.44 11.12 6.75; H11 12.35 9.75 6.08; H12 13.44 8.55 7.66; H13 14.85 7.28 8.89; H14 14.88 7.74 10.61; H15 14.02 6.29 10.11; O16 8.65 8.14 11.58; C17 7.91 8.52 12.54; C18 6.74 7.62 12.81; C19 8.08 9.66 13.34; C20 9.10 10.63 13.26; C21 9.06 11.78 14.23; O22 10.07 10.65 12.44; H23 6.13 7.96 13.65; H24 7.10 6.61 13.01; H25 6.12 7.56 11.91; H26 7.34 9.81 14.11; H27 8.23 11.72 14.93; H28 9.00 12.71 13.67; H29 10.00 11.80 14.78"}, {"state": "CdF₂", "formula": "CdF₂", "bonded_neighbours_Å": {"Cd1": "F3 1.92, F2 1.92"}, "bader_charges_e": {"Cd1": 1.34, "F3": -0.67}}, {"state": "Sn(acac)₂", "formula": "SnC₁₀H₁₄O₄", "bonded_neighbours_Å": {"Sn1": "O8 2.15, O22 2.15, O2 2.26, O16 2.26"}, "bader_charges_e": {"Sn1": 1.45, "O22": -1.25}}, {"state": "SnF(acac)", "formula": "SnC₅H₇O₂F", "bonded_neighbours_Å": {"Sn1": "F2 1.96, O9 2.13, O3 2.13"}, "bader_charges_e": {"Sn1": 1.44, "F2": -0.76, "O9": -1.25}}]}, "run_times": ["r²SCAN+rVV10 relaxation in our DFT code, with the learned potential PET-MAD choosing the steps, 15 runs (105 to 134 atoms): 30 to 468 s each on 16 vCPUs (AMD EPYC, Intel Xeon).", "r²SCAN+rVV10 single point in our DFT code, with a search for lower electronic states, 15 runs (105 to 134 atoms): 50 to 317 s each on 16 vCPUs (AMD EPYC, Intel Xeon).", "search for low forms with the learned potential PET-MAD and D3(BJ), 7 runs (105 to 134 atoms): 1,954 to 4,897 s each on 16 vCPUs (AMD EPYC, Intel Xeon).", "search for low forms with the learned potential PET-MAD and D3(BJ) (108 atoms): 2,340 s on 32 vCPUs (AMD EPYC).", "rev-vdW-DF2 single point in our DFT code, with a search for lower electronic states, 5 runs (105 to 134 atoms): 38 to 152 s each on 16 vCPUs (AMD EPYC, Intel Xeon).", "RPBE single point in our DFT code, with a search for lower electronic states, 5 runs (105 to 134 atoms): 29 to 84 s each on 16 vCPUs (AMD EPYC, Intel Xeon).", "HSE06-D3(BJ) single point in our DFT code, with a search for lower electronic states, 3 runs (105 to 108 atoms): 15 to 16 s each on one H200.", "ωB97M-V single point in our DFT code, with a search for lower electronic states, 3 runs (105 to 108 atoms): 32 to 40 s each on one H200.", "HSE06-D3(BJ) single point in our DFT code, with a search for lower electronic states (121 atoms): 22 s on one H100.", "ωB97M-V single point in our DFT code, with a search for lower electronic states (121 atoms): 50 s on one H100.", "HSE06-D3(BJ) single point in our DFT code, with a search for lower electronic states (134 atoms): 772 s on 16 vCPUs (Intel Xeon).", "ωB97M-V single point in our DFT code, with a search for lower electronic states (134 atoms): 3,847 s on 16 vCPUs (Intel Xeon).", "search for a molecule's low forms with the learned potential OrbMol-v2, 6 runs (2 to 29 atoms): 15 to 932 s each on 8 vCPUs (AMD EPYC).", "r²SCAN+rVV10 relaxation of a molecule in our DFT code, with the learned potential OrbMol-v2 choosing the steps, 6 runs (2 to 29 atoms): 12 to 823 s each on 16 vCPUs (AMD EPYC).", "r²SCAN+rVV10 single point of a molecule in our DFT code, with a search for lower electronic states, 4 runs (2 to 16 atoms): 32 to 53 s each on 8 vCPUs (AMD EPYC).", "rev-vdW-DF2 single point of a molecule in our DFT code, with a search for lower electronic states, 4 runs (2 to 16 atoms): 18 to 34 s each on 8 vCPUs (AMD EPYC).", "RPBE single point of a molecule in our DFT code, with a search for lower electronic states, 4 runs (2 to 16 atoms): 9 to 20 s each on 8 vCPUs (AMD EPYC).", "HSE06-D3(BJ) single point of a molecule in our DFT code, with a search for lower electronic states, 3 runs (15 to 29 atoms): 13 to 19 s each on one H200.", "ωB97M-V single point of a molecule in our DFT code, with a search for lower electronic states, 3 runs (15 to 29 atoms): 21 to 29 s each on one H200.", "HSE06-D3(BJ) single point of a molecule in our DFT code, with a search for lower electronic states, 2 runs (2 to 3 atoms): 19 to 26 s each on 8 vCPUs (AMD EPYC).", "ωB97M-V single point of a molecule in our DFT code, with a search for lower electronic states, 2 runs (2 to 3 atoms): 61 to 66 s each on 8 vCPUs (AMD EPYC).", "r²SCAN+rVV10 single point of a molecule in our DFT code, with a search for lower electronic states, 2 runs (29 atoms): 47 to 120 s each on 16 vCPUs (AMD EPYC, AMD EPYC 9755).", "rev-vdW-DF2 single point of a molecule in our DFT code, with a search for lower electronic states, 2 runs (29 atoms): 32 to 91 s each on 16 vCPUs (AMD EPYC, AMD EPYC 9755).", "RPBE single point of a molecule in our DFT code, with a search for lower electronic states, 2 runs (29 atoms): 17 to 46 s each on 16 vCPUs (AMD EPYC, AMD EPYC 9755).", "HSE06-D3(BJ) single point of a molecule in our DFT code, with a search for lower electronic states (29 atoms): 158 s on 16 vCPUs (Intel Xeon 6975P-C).", "a run of our DFT code that needed more memory (29 atoms): 214 s on 16 vCPUs (Intel Xeon 6975P-C).", "ωB97M-V single point of a molecule in our DFT code, with a search for lower electronic states (29 atoms): 33 s on one H100.", "r²SCAN+rVV10 single point of the bulk crystal in our DFT code, with a search for lower electronic states (3 atoms): 3 s on 16 vCPUs (AMD EPYC).", "rev-vdW-DF2 single point of the bulk crystal in our DFT code, with a search for lower electronic states (3 atoms): 5 s on 16 vCPUs (AMD EPYC).", "RPBE single point of the bulk crystal in our DFT code, with a search for lower electronic states (3 atoms): 4 s on 16 vCPUs (AMD EPYC).", "HSE06-D3(BJ) single point of the bulk crystal in our DFT code, with a search for lower electronic states (3 atoms): 40 s on 16 vCPUs (AMD EPYC).", "ωB97M-V single point of the bulk crystal in our DFT code, with a search for lower electronic states (3 atoms): 17 s on one H200."]}